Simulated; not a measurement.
{"formula": "AgTaNbS4", "space_group": "P3m1", "property": "Bader charges", "method": {"name": "r²SCAN+rVV10, with Bader's analysis of the density", "program": "our DFT code", "known_error": "In our tests on over 100 crystals, our DFT code's and VASP's mean charges of an element differed by 0.01 e in the median, and by about 0.3 e at most, in perchlorates, where our DFT code's match a calculation with all the electrons."}, "notes": ["Sites are numbered by element in the order of the structure's list, and are given only where an element's atoms differ by 0.05 e or more.", "A Bader charge is not an oxidation state: in a salt it's usually smaller, and in an alloy it also counts how the atoms share the space.", "Our own script averages the atoms' charges, and gives any maximum of the density on a bond between two like atoms of a non-metal or metalloid to those atoms.", "Electrons between the atoms, as in an electride, count as an atom's unless the density has a maximum there.", "The values leave out spin–orbit coupling."], "structure": {"cell": {"a": 3.359, "c": 13.404}, "sites": [["Ag", "1a", 0, 0, 0], ["Ta", "1b", "1/3", "2/3", 0.2951], ["Nb", "1a", 0, 0, 0.7459], ["S", "1a", 0, 0, 0.1794], ["S", "1a", 0, 0, 0.4073], ["S", "1b", "1/3", "2/3", 0.6331], ["S", "1b", "1/3", "2/3", 0.8635]], "relaxed_in": "r²SCAN+rVV10", "starting_structure": "a calculated one, made by putting other elements into a structure from the Materials Project or the Crystallography Open Database and relaxing it with the learned potential PET-OMat"}, "values": {"mean_charges_e": {"Ag": 0.42, "Ta": 1.78, "Nb": 1.61, "S": -0.95}, "charges_of_unlike_sites_e": {"S1": -0.99, "S2": -0.93, "S3": -0.87, "S4": -1.01}, "mean_basin_volumes_Å3": {"Ag": 19.4, "Ta": 12.9, "Nb": 13.0, "S": 21.4}}, "ground_state": {"method": "r²SCAN+rVV10", "program": "our DFT code", "energy_above_hull_meV_per_atom": 18, "magnetic_order": "none"}, "run_times": {"this_property": ["Our DFT code, r²SCAN+rVV10 single point with Bader charges (7 atoms, 900 k-points): 27 s on 4 vCPUs (AMD EPYC)."]}}